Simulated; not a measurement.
{"material": "amorphous Si₁O₁.₇₁N₀.₁₉ on GaAs", "family": "amorphous insulators on silicon, germanium and other cubic channels", "design": {"channel": "GaAs", "host": "Si", "guest": "Si", "share": 0.1, "nitrogen": 0.1}, "what": "one periodic stack of amorphous Si₁O₁.₇₁N₀.₁₉ and GaAs(001), with two interfaces", "formula": "Ga48As40N10O99Si51", "method": "A stack is periodic, with two abrupt interfaces on GaAs(001), and has no native oxide, interlayer, hydrogen or fixed charge. Both of the channel's faces end in Ga. The insulator has just enough extra anions to take the electrons of the faces' cut bonds. The insulator was melted and quenched between the faces by the learned potential PET-MAD, with every mass set to 25 u, under restraints that keep the channel whole, its back bonds free of anions, the anions apart and the film unpolarised. Then r²SCAN relaxed it for up to about eight steps at one k-point, with the channel's inner planes held, and lined up the two sides by the potentials at their atoms. The insulator's edges are medians over 6 cells of the glass alone, which PET-MAD quenched and r²SCAN relaxed. They are from PBE0 with 1/ε∞ of exact exchange, in one snapshot of PET-MAD's zero-point and 300 K vibrations. The channel's edges are HSE06's at r²SCAN's lattice, with the valence edge raised as spin–orbit coupling raises r²SCAN's. The code is our DFT code, but for the channel's lattice and spin–orbit shift and the glass's ε∞, which are VASP's.", "check_against_measurements": {"summary": "This method failed its check, against internal photoemission from one group on 12 channels and photoemission from seven groups on silicon. Between channels, a change in the insulator's conduction edge over the channel's valence edge was 0.68 eV off (root mean square), where 0.5 was allowed and predicting no change gives 0.70. A change of insulator was 0.69 eV off for electrons, against 0.64, and 0.87 for holes, against 0.92. Without silica, both were about twice as far off as predicting no change. Against internal photoemission, the conduction edges of insulators other than silica lay 0.5 eV too low on silicon, on average, and 0.5 eV too high on germanium. Barriers for holes were 0.7 eV too high on average, and Al₂O₃'s and HfO₂'s on silicon 0.9 to 2.3 eV too high. Nine of the alloy channels weren't compared, SiGe among them. The channel's gap, which the barrier for electrons subtracts, is unchecked, as are the density, the permittivity and the bonds.", "properties": {}}, "caveats": ["The potential feels no long-range field, and it sets where the ions near the interface end up, and so the interface's dipole. Melting eight pairs again in r²SCAN moved their mean barriers by up to 0.7 eV, and the standard errors leave that out.", "A stack has a gap if r²SCAN gives it over 0.3 eV at its one k-point. The others are averaged in, and the mean is unsound if they are the majority.", "By our own rule, a cell is partly crystallised if its cations' strongest Bragg peak is over half a perfect crystal's. Glassy ones have 0.15 to 0.4 of it, and some lie between.", "The hybrid's gaps of these glasses can miss those of real films by about 2 eV either way. Silica's is 9.9 eV against a measured 8.9 (Afanas'ev and Stesmans, 2000)."], "this_stack": {"electron_barrier_ev": 3.788, "hole_barrier_ev": 3.526, "r2scan_gap_at_one_k_point_ev": 0.049}, "mean_of_all_stacks": {"electron_barrier_ev": 3.853, "hole_barrier_ev": 3.462, "percent_with_a_gap": 70.0}, "partly_crystallised": false, "strongest_bragg_peak_of_the_cations": 0.205, "mean_atom_of_the_channel_faces": {"bonds_to_insulator_anions": 1.938, "bonds_to_insulator_cations": 0.125, "bonds_along_the_face": 0.125, "share_with_under_four_bonds": 0.0}, "largest_force_left_ev_angstrom": 0.046, "quench_ps": 13.8, "structure_from_learned_potential": {"lattice_angstrom": [[11.336, 0.0, 0.0], [0.0, 11.336, 0.0], [0.0, 0.0, 34.137]], "sites_fractional": [["Ga", 0.9686, 0.9945, 0.4108], ["Ga", 0.2438, 0.24, 0.4177], ["Ga", 0.961, 0.4517, 0.4202], ["Ga", 0.298, 0.7739, 0.4181], ["Ga", 0.5183, 0.979, 0.4073], ["Ga", 0.8044, 0.2985, 0.4185], ["Ga", 0.5087, 0.5196, 0.4131], ["Ga", 0.7643, 0.7676, 0.4001], ["As", 0.1276, 0.3767, 0.3766], ["As", 0.3832, 0.1248, 0.3771], ["As", 0.1492, 0.8936, 0.3812], ["As", 0.3701, 0.6251, 0.372], ["As", 0.6355, 0.3817, 0.3768], ["As", 0.8709, 0.1417, 0.3717], ["As", 0.625, 0.8708, 0.3595], ["As", 0.8803, 0.6062, 0.3754], ["Ga", 0.0079, 0.254, 0.3327], ["Ga", 0.2557, 0.0072, 0.3331], ["Ga", 0.9906, 0.7749, 0.3472], ["Ga", 0.2423, 0.498, 0.3312], ["Ga", 0.5058, 0.2551, 0.3347], ["Ga", 0.7575, 0.0089, 0.3292], ["Ga", 0.4926, 0.7419, 0.3283], ["Ga", 0.7515, 0.5003, 0.3318], ["As", 0.125, 0.125, 0.2906], ["As", 0.375, 0.375, 0.2906], ["As", 0.125, 0.625, 0.2906], ["As", 0.375, 0.875, 0.2906], ["As", 0.625, 0.125, 0.2906], ["As", 0.875, 0.375, 0.2906], ["As", 0.625, 0.625, 0.2906], ["As", 0.875, 0.875, 0.2906], ["Ga", 0.0, 0.0, 0.2491], ["Ga", 0.25, 0.25, 0.2491], ["Ga", 0.0, 0.5, 0.2491], ["Ga", 0.25, 0.75, 0.2491], ["Ga", 0.5, 0.0, 0.2491], ["Ga", 0.75, 0.25, 0.2491], ["Ga", 0.5, 0.5, 0.2491], ["Ga", 0.75, 0.75, 0.2491], ["As", 0.125, 0.375, 0.2076], ["As", 0.375, 0.125, 0.2076], ["As", 0.125, 0.875, 0.2076], ["As", 0.375, 0.625, 0.2076], ["As", 0.625, 0.375, 0.2076], ["As", 0.875, 0.125, 0.2076], ["As", 0.625, 0.875, 0.2076], ["As", 0.875, 0.625, 0.2076], ["Ga", 0.0, 0.25, 0.166], ["Ga", 0.25, 0.0, 0.166], ["Ga", 0.0, 0.75, 0.166], ["Ga", 0.25, 0.5, 0.166], ["Ga", 0.5, 0.25, 0.166], ["Ga", 0.75, 0.0, 0.166], ["Ga", 0.5, 0.75, 0.166], ["Ga", 0.75, 0.5, 0.166], ["As", 0.125, 0.125, 0.1245], ["As", 0.375, 0.375, 0.1245], ["As", 0.125, 0.625, 0.1245], ["As", 0.375, 0.875, 0.1245], ["As", 0.625, 0.125, 0.1245], ["As", 0.875, 0.375, 0.1245], ["As", 0.625, 0.625, 0.1245], ["As", 0.875, 0.875, 0.1245], ["Ga", 0.9979, 0.0035, 0.0854], ["Ga", 0.2454, 0.2522, 0.0814], ["Ga", 0.9935, 0.5021, 0.0835], ["Ga", 0.2583, 0.7436, 0.0859], ["Ga", 0.4974, 0.0051, 0.0798], ["Ga", 0.7489, 0.2517, 0.0798], ["Ga", 0.5058, 0.4949, 0.0805], ["Ga", 0.741, 0.7564, 0.0833], ["As", 0.1136, 0.3837, 0.0398], ["As", 0.3642, 0.1274, 0.0382], ["As", 0.1278, 0.871, 0.0513], ["As", 0.3775, 0.6255, 0.0408], ["As", 0.6294, 0.3785, 0.0332], ["As", 0.8804, 0.1211, 0.0407], ["As", 0.6303, 0.8788, 0.0358], ["As", 0.8564, 0.6228, 0.0435], ["Ga", 0.0005, 0.2477, 0.9979], ["Ga", 0.2485, 0.9713, 0.0037], ["Ga", 0.9964, 0.7494, 0.0144], ["Ga", 0.2176, 0.5358, 0.0033], ["Ga", 0.4797, 0.2628, 0.9953], ["Ga", 0.7874, 0.9809, 0.9948], ["Ga", 0.4937, 0.7551, 0.9969], ["Ga", 0.7336, 0.536, 0.9899], ["O", 0.0175, 0.2227, 0.6436], ["O", 0.4195, 0.0151, 0.8338], ["O", 0.421, 0.2439, 0.7215], ["Si", 0.1548, 0.2203, 0.4866], ["O", 0.263, 0.8578, 0.6325], ["Si", 0.7469, 0.4389, 0.5375], ["O", 0.8217, 0.9454, 0.6735], ["O", 0.501, 0.3966, 0.4585], ["O", 0.3583, 0.8608, 0.9819], ["Si", 0.6615, 0.7471, 0.8483], ["Si", 0.5597, 0.0209, 0.6025], ["O", 0.6254, 0.3348, 0.7004], ["O", 0.3918, 0.3715, 0.9689], ["Si", 0.2813, 0.9765, 0.6057], ["O", 0.0525, 0.3085, 0.5017], ["Si", 0.7248, 0.0498, 0.6765], ["O", 0.0125, 0.2806, 0.7859], ["N", 0.2845, 0.2876, 0.4713], ["O", 0.1184, 0.1604, 0.4442], ["O", 0.4517, 0.8455, 0.4371], ["O", 0.0192, 0.5116, 0.466], ["O", 0.725, 0.0212, 0.9485], ["O", 0.2712, 0.621, 0.5784], ["O", 0.7302, 0.4114, 0.8258], ["O", 0.0546, 0.6444, 0.6007], ["O", 0.9433, 0.2296, 0.7134], ["O", 0.9986, 0.9767, 0.5276], ["O", 0.9244, 0.8737, 0.9833], ["O", 0.5661, 0.8248, 0.507], ["Si", 0.346, 0.4449, 0.9318], ["Si", 0.9074, 0.5272, 0.9104], ["O", 0.6979, 0.0753, 0.7229], ["O", 0.6032, 0.6181, 0.9682], ["Si", 0.128, 0.7789, 0.4869], ["N", 0.5996, 0.505, 0.6492], ["Si", 0.0277, 0.5401, 0.7736], ["Si", 0.2896, 0.9062, 0.7468], ["O", 0.7977, 0.854, 0.5221], ["O", 0.1392, 0.4648, 0.7884], ["O", 0.5675, 0.9831, 0.7769], ["O", 0.1746, 0.6845, 0.6686], ["O", 0.1011, 0.4986, 0.5413], ["Si", 0.9284, 0.3142, 0.75], ["O", 0.8803, 0.4521, 0.5242], ["O", 0.0472, 0.0206, 0.6801], ["Si", 0.5931, 0.4904, 0.5993], ["O", 0.893, 0.261, 0.9592], ["O", 0.8557, 0.5855, 0.8705], ["O", 0.1298, 0.1882, 0.972], ["N", 0.405, 0.6706, 0.6521], ["O", 0.7944, 0.3413, 0.7586], ["O", 0.962, 0.9975, 0.8443], ["Si", 0.557, 0.7689, 0.4631], ["O", 0.3164, 0.832, 0.7071], ["Si", 0.1507, 0.3214, 0.7937], ["Si", 0.8947, 0.5075, 0.6931], ["O", 0.5643, 0.0614, 0.8941], ["Si", 0.8976, 0.2504, 0.6679], ["Si", 0.2951, 0.7652, 0.6663], ["O", 0.8628, 0.9957, 0.4625], ["O", 0.455, 0.5254, 0.9132], ["O", 0.3039, 0.0472, 0.7387], ["N", 0.1614, 0.9581, 0.957], ["Si", 0.6322, 0.1177, 0.9319], ["O", 0.446, 0.4762, 0.711], ["O", 0.7699, 0.2127, 0.462], ["O", 0.7056, 0.3027, 0.5378], ["O", 0.6054, 0.1438, 0.5818], ["Si", 0.4297, 0.0428, 0.8797], ["O", 0.1776, 0.126, 0.5209], ["Si", 0.4074, 0.3352, 0.4932], ["Si", 0.0353, 0.8065, 0.7601], ["O", 0.6175, 0.019, 0.6474], ["O", 0.8952, 0.8615, 0.3902], ["O", 0.0484, 0.5587, 0.9135], ["O", 0.2292, 0.2661, 0.7597], ["O", 0.6332, 0.9226, 0.5748], ["O", 0.2736, 0.366, 0.9002], ["Si", 0.8403, 0.2674, 0.9157], ["O", 0.502, 0.5918, 0.5832], ["O", 0.8386, 0.5559, 0.9504], ["Si", 0.4555, 0.5312, 0.6673], ["O", 0.2043, 0.2832, 0.8344], ["O", 0.9882, 0.8065, 0.4752], ["O", 0.5617, 0.3722, 0.7715], ["Si", 0.1249, 0.6631, 0.9352], ["N", 0.5137, 0.6249, 0.4585], ["Si", 0.0144, 0.445, 0.5078], ["Si", 0.1187, 0.1279, 0.6587], ["O", 0.7792, 0.8386, 0.85], ["N", 0.4182, 0.0096, 0.5998], ["O", 0.675, 0.0365, 0.5071], ["Si", 0.1364, 0.6204, 0.5628], ["Si", 0.5086, 0.354, 0.7276], ["O", 0.1549, 0.8814, 0.761], ["Si", 0.1125, 0.0907, 0.9384], ["Si", 0.5258, 0.5138, 0.4906], ["Si", 0.5805, 0.2577, 0.5566], ["O", 0.3596, 0.1669, 0.8843], ["O", 0.6428, 0.0465, 0.4311], ["O", 0.8843, 0.1855, 0.879], ["O", 0.964, 0.8397, 0.721], ["Si", 0.9851, 0.0869, 0.8802], ["O", 0.762, 0.5445, 0.7067], ["O", 0.7077, 0.6416, 0.8179], ["O", 0.7992, 0.9907, 0.7887], ["O", 0.1223, 0.7194, 0.5296], ["O", 0.4674, 0.7509, 0.9372], ["O", 0.1079, 0.6592, 0.9845], ["O", 0.1868, 0.91, 0.491], ["Si", 0.8672, 0.9117, 0.8218], ["O", 0.2434, 0.7372, 0.9202], ["O", 0.9932, 0.8203, 0.6451], ["N", 0.1264, 0.1488, 0.8916], ["O", 0.6762, 0.1849, 0.7941], ["O", 0.7239, 0.5014, 0.5799], ["O", 0.2085, 0.1934, 0.6887], ["N", 0.9768, 0.0235, 0.9249], ["Si", 0.6869, 0.3264, 0.7902], ["O", 0.0286, 0.7727, 0.9257], ["Si", 0.3417, 0.8312, 0.9342], ["Si", 0.1437, 0.9901, 0.5284], ["O", 0.6997, 0.2399, 0.9184], ["Si", 0.6994, 0.4387, 0.6791], ["O", 0.206, 0.94, 0.5662], ["O", 0.2051, 0.7086, 0.4554], ["O", 0.3777, 0.8608, 0.7794], ["Si", 0.7317, 0.0779, 0.4659], ["O", 0.482, 0.2448, 0.5208], ["O", 0.9129, 0.5341, 0.8], ["O", 0.2456, 0.5359, 0.9497], ["O", 0.7892, 0.1661, 0.6577], ["O", 0.8839, 0.392, 0.8988], ["O", 0.1933, 0.0805, 0.6228], ["O", 0.5338, 0.1487, 0.9639], ["O", 0.6567, 0.5094, 0.5082], ["O", 0.0654, 0.6648, 0.7571], ["N", 0.8425, 0.3913, 0.6656], ["Si", 0.799, 0.5402, 0.8298], ["Si", 0.0511, 0.691, 0.6454], ["O", 0.6378, 0.6712, 0.8905], ["O", 0.3644, 0.94, 0.9056], ["O", 0.3726, 0.4687, 0.6326], ["Si", 0.2401, 0.2417, 0.8785], ["Si", 0.2913, 0.1836, 0.7271], ["Si", 0.9105, 0.9047, 0.499], ["Si", 0.4825, 0.9101, 0.808], ["Si", 0.3773, 0.5943, 0.6074], ["Si", 0.5451, 0.6339, 0.9235], ["O", 0.4136, 0.4657, 0.5164], ["O", 0.9761, 0.4557, 0.7329], ["O", 0.9527, 0.8211, 0.7978], ["O", 0.6875, 0.7863, 0.4458], ["Si", 0.0205, 0.8988, 0.9466], ["O", 0.9682, 0.6027, 0.6708], ["Si", 0.6646, 0.9081, 0.5296], ["N", 0.5402, 0.8099, 0.8356], ["Si", 0.6846, 0.0574, 0.7707], ["Si", 0.9569, 0.9099, 0.6801], ["O", 0.5404, 0.3645, 0.5852]]}, "structure_after_r2scan": {"lattice_angstrom": [[11.336, 0.0, 0.0], [0.0, 11.336, 0.0], [0.0, 0.0, 34.137]], "sites_fractional": [["Ga", 0.9741, 0.9969, 0.4134], ["Ga", 0.2421, 0.2329, 0.4181], ["Ga", 0.9599, 0.4496, 0.4221], ["Ga", 0.299, 0.7693, 0.4199], ["Ga", 0.5184, 0.9746, 0.4095], ["Ga", 0.8059, 0.2947, 0.4203], ["Ga", 0.5101, 0.5172, 0.4132], ["Ga", 0.7648, 0.7683, 0.4018], ["As", 0.1266, 0.373, 0.3776], ["As", 0.3848, 0.1218, 0.3779], ["As", 0.1523, 0.8932, 0.3828], ["As", 0.3707, 0.6235, 0.3727], ["As", 0.6375, 0.3795, 0.3777], ["As", 0.8735, 0.1395, 0.3726], ["As", 0.6249, 0.8697, 0.3604], ["As", 0.8824, 0.6057, 0.3764], ["Ga", 0.0068, 0.2539, 0.3326], ["Ga", 0.2561, 0.0066, 0.3334], ["Ga", 0.9855, 0.7823, 0.3514], ["Ga", 0.2409, 0.4967, 0.3331], ["Ga", 0.5063, 0.2551, 0.3359], ["Ga", 0.7569, 0.0094, 0.3308], ["Ga", 0.4921, 0.7412, 0.3286], ["Ga", 0.7519, 0.5006, 0.3322], ["As", 0.125, 0.125, 0.2906], ["As", 0.375, 0.375, 0.2906], ["As", 0.125, 0.625, 0.2906], ["As", 0.375, 0.875, 0.2906], ["As", 0.625, 0.125, 0.2906], ["As", 0.875, 0.375, 0.2906], ["As", 0.625, 0.625, 0.2906], ["As", 0.875, 0.875, 0.2906], ["Ga", 0.0, 0.0, 0.2491], ["Ga", 0.25, 0.25, 0.2491], ["Ga", 0.0, 0.5, 0.2491], ["Ga", 0.25, 0.75, 0.2491], ["Ga", 0.5, 0.0, 0.2491], ["Ga", 0.75, 0.25, 0.2491], ["Ga", 0.5, 0.5, 0.2491], ["Ga", 0.75, 0.75, 0.2491], ["As", 0.125, 0.375, 0.2076], ["As", 0.375, 0.125, 0.2076], ["As", 0.125, 0.875, 0.2076], ["As", 0.375, 0.625, 0.2076], ["As", 0.625, 0.375, 0.2076], ["As", 0.875, 0.125, 0.2076], ["As", 0.625, 0.875, 0.2076], ["As", 0.875, 0.625, 0.2076], ["Ga", 0.0, 0.25, 0.166], ["Ga", 0.25, 0.0, 0.166], ["Ga", 0.0, 0.75, 0.166], ["Ga", 0.25, 0.5, 0.166], ["Ga", 0.5, 0.25, 0.166], ["Ga", 0.75, 0.0, 0.166], ["Ga", 0.5, 0.75, 0.166], ["Ga", 0.75, 0.5, 0.166], ["As", 0.125, 0.125, 0.1245], ["As", 0.375, 0.375, 0.1245], ["As", 0.125, 0.625, 0.1245], ["As", 0.375, 0.875, 0.1245], ["As", 0.625, 0.125, 0.1245], ["As", 0.875, 0.375, 0.1245], ["As", 0.625, 0.625, 0.1245], ["As", 0.875, 0.875, 0.1245], ["Ga", 0.9975, 0.0033, 0.0857], ["Ga", 0.2446, 0.2518, 0.0817], ["Ga", 0.9937, 0.5013, 0.0837], ["Ga", 0.2589, 0.7428, 0.0862], ["Ga", 0.4979, 0.004, 0.08], ["Ga", 0.7481, 0.2513, 0.0802], ["Ga", 0.5063, 0.494, 0.0808], ["Ga", 0.7411, 0.756, 0.0832], ["As", 0.1125, 0.3805, 0.0401], ["As", 0.3615, 0.1235, 0.0391], ["As", 0.1269, 0.8692, 0.0521], ["As", 0.3774, 0.6237, 0.0413], ["As", 0.6277, 0.3757, 0.034], ["As", 0.8783, 0.1196, 0.0416], ["As", 0.6293, 0.8778, 0.036], ["As", 0.8546, 0.6189, 0.044], ["Ga", 0.9971, 0.2449, 0.9986], ["Ga", 0.2474, 0.9673, 0.0044], ["Ga", 0.9954, 0.7458, 0.0159], ["Ga", 0.2183, 0.5317, 0.0049], ["Ga", 0.4748, 0.2613, 0.9975], ["Ga", 0.786, 0.9806, 0.9954], ["Ga", 0.4928, 0.7524, 0.9977], ["Ga", 0.7323, 0.5305, 0.9906], ["O", 0.0171, 0.2095, 0.644], ["O", 0.4222, 0.0065, 0.8345], ["O", 0.4187, 0.2284, 0.7222], ["Si", 0.1568, 0.2089, 0.4873], ["O", 0.2604, 0.8475, 0.6355], ["Si", 0.7474, 0.424, 0.5382], ["O", 0.821, 0.9333, 0.6742], ["O", 0.5008, 0.3881, 0.458], ["O", 0.3584, 0.8579, 0.9826], ["Si", 0.6609, 0.7348, 0.8491], ["Si", 0.5612, 0.0065, 0.6032], ["O", 0.6238, 0.3201, 0.7008], ["O", 0.3839, 0.3735, 0.9733], ["Si", 0.2791, 0.9634, 0.608], ["O", 0.0538, 0.2951, 0.503], ["Si", 0.724, 0.0372, 0.6767], ["O", 0.0114, 0.2669, 0.7852], ["N", 0.2842, 0.2784, 0.4717], ["O", 0.119, 0.1484, 0.445], ["O", 0.4525, 0.8401, 0.4393], ["O", 0.0211, 0.5022, 0.4684], ["O", 0.7182, 0.0231, 0.9503], ["O", 0.2698, 0.6146, 0.5788], ["O", 0.7249, 0.3978, 0.8265], ["O", 0.0537, 0.6302, 0.6017], ["O", 0.9387, 0.2154, 0.7133], ["O", 0.0004, 0.9694, 0.5284], ["O", 0.9221, 0.8716, 0.986], ["O", 0.5681, 0.8163, 0.5089], ["Si", 0.3412, 0.4391, 0.934], ["Si", 0.9071, 0.5172, 0.9111], ["O", 0.6971, 0.063, 0.7231], ["O", 0.6013, 0.6123, 0.9694], ["Si", 0.1284, 0.7688, 0.488], ["N", 0.5958, 0.4899, 0.6492], ["Si", 0.0219, 0.5267, 0.7731], ["Si", 0.2866, 0.8913, 0.748], ["O", 0.8013, 0.8455, 0.523], ["O", 0.1354, 0.4531, 0.7872], ["O", 0.5669, 0.9685, 0.777], ["O", 0.1721, 0.6709, 0.6699], ["O", 0.1022, 0.4843, 0.543], ["Si", 0.9252, 0.3002, 0.7498], ["O", 0.8818, 0.4357, 0.5261], ["O", 0.0473, 0.0079, 0.6803], ["Si", 0.5913, 0.4793, 0.5991], ["O", 0.8842, 0.2493, 0.9612], ["O", 0.8502, 0.5705, 0.8712], ["O", 0.1253, 0.1831, 0.9734], ["N", 0.4024, 0.6571, 0.6529], ["O", 0.7921, 0.3268, 0.7595], ["O", 0.9567, 0.9876, 0.846], ["Si", 0.558, 0.7623, 0.4646], ["O", 0.3146, 0.8134, 0.7095], ["Si", 0.1477, 0.3107, 0.7943], ["Si", 0.89, 0.4944, 0.6928], ["O", 0.5593, 0.0609, 0.8953], ["Si", 0.8956, 0.2374, 0.6674], ["Si", 0.2934, 0.7505, 0.6679], ["O", 0.8643, 0.9925, 0.4642], ["O", 0.4515, 0.5174, 0.9153], ["O", 0.3002, 0.0318, 0.7392], ["N", 0.1564, 0.9543, 0.9588], ["Si", 0.6257, 0.119, 0.933], ["O", 0.4421, 0.46, 0.7106], ["O", 0.7716, 0.2089, 0.4641], ["O", 0.7055, 0.2878, 0.5401], ["O", 0.5927, 0.1331, 0.5831], ["Si", 0.4262, 0.0379, 0.8801], ["O", 0.1825, 0.115, 0.5217], ["Si", 0.4084, 0.3267, 0.4927], ["Si", 0.0316, 0.7946, 0.761], ["O", 0.6152, 0.0055, 0.6483], ["O", 0.8948, 0.8649, 0.3933], ["O", 0.0462, 0.5543, 0.9145], ["O", 0.2346, 0.2482, 0.7642], ["O", 0.6388, 0.913, 0.5759], ["O", 0.2701, 0.3555, 0.9037], ["Si", 0.8358, 0.2602, 0.917], ["O", 0.501, 0.5823, 0.5838], ["O", 0.8369, 0.5452, 0.9509], ["Si", 0.452, 0.5162, 0.667], ["O", 0.1935, 0.2836, 0.837], ["O", 0.9907, 0.8017, 0.4754], ["O", 0.5586, 0.3589, 0.7713], ["Si", 0.123, 0.6565, 0.9372], ["N", 0.5164, 0.6179, 0.4597], ["Si", 0.0155, 0.4312, 0.5093], ["Si", 0.1186, 0.1177, 0.6604], ["O", 0.7765, 0.8273, 0.8509], ["N", 0.4192, 0.9855, 0.6012], ["O", 0.6784, 0.0293, 0.5089], ["Si", 0.1346, 0.6083, 0.5633], ["Si", 0.5061, 0.3393, 0.7274], ["O", 0.153, 0.8663, 0.7632], ["Si", 0.106, 0.0856, 0.9398], ["Si", 0.5281, 0.5033, 0.4904], ["Si", 0.5768, 0.2468, 0.5568], ["O", 0.3504, 0.1583, 0.8838], ["O", 0.6417, 0.0437, 0.4335], ["O", 0.873, 0.1737, 0.8807], ["O", 0.9622, 0.8312, 0.722], ["Si", 0.9774, 0.0788, 0.8816], ["O", 0.7576, 0.5297, 0.707], ["O", 0.7041, 0.6291, 0.8188], ["O", 0.7969, 0.9794, 0.7895], ["O", 0.1159, 0.7073, 0.5304], ["O", 0.4648, 0.744, 0.938], ["O", 0.1067, 0.6535, 0.9868], ["O", 0.1916, 0.8972, 0.494], ["Si", 0.8647, 0.9012, 0.8226], ["O", 0.2397, 0.7338, 0.9223], ["O", 0.9922, 0.8067, 0.6461], ["N", 0.1172, 0.1447, 0.8933], ["O", 0.6716, 0.1712, 0.7946], ["O", 0.7226, 0.4889, 0.5802], ["O", 0.1993, 0.1857, 0.6927], ["N", 0.971, 0.0162, 0.9266], ["Si", 0.683, 0.3128, 0.7903], ["O", 0.0243, 0.7655, 0.929], ["Si", 0.3405, 0.8259, 0.935], ["Si", 0.1451, 0.9806, 0.5298], ["O", 0.6935, 0.2417, 0.9201], ["Si", 0.6961, 0.4243, 0.6788], ["O", 0.1994, 0.9327, 0.5695], ["O", 0.2065, 0.6995, 0.4565], ["O", 0.3743, 0.8491, 0.7815], ["Si", 0.7332, 0.0739, 0.4675], ["O", 0.4818, 0.2347, 0.5203], ["O", 0.909, 0.5191, 0.8005], ["O", 0.2409, 0.5322, 0.9508], ["O", 0.7875, 0.1524, 0.6575], ["O", 0.8931, 0.3798, 0.9007], ["O", 0.2046, 0.0739, 0.6267], ["O", 0.5255, 0.1503, 0.9643], ["O", 0.659, 0.4928, 0.5078], ["O", 0.0574, 0.6526, 0.7574], ["N", 0.8399, 0.3777, 0.6657], ["Si", 0.7949, 0.5259, 0.8301], ["Si", 0.0495, 0.6771, 0.6462], ["O", 0.6347, 0.6619, 0.8915], ["O", 0.3634, 0.9343, 0.9063], ["O", 0.3686, 0.4573, 0.6319], ["Si", 0.2319, 0.2358, 0.8799], ["Si", 0.289, 0.1698, 0.729], ["Si", 0.9123, 0.8985, 0.4994], ["Si", 0.481, 0.9004, 0.8084], ["Si", 0.3755, 0.5843, 0.6074], ["Si", 0.5423, 0.6261, 0.9248], ["O", 0.4165, 0.4558, 0.5167], ["O", 0.9707, 0.4421, 0.7329], ["O", 0.9505, 0.8102, 0.7991], ["O", 0.6884, 0.783, 0.4476], ["Si", 0.0168, 0.8934, 0.9486], ["O", 0.9651, 0.5907, 0.6719], ["Si", 0.6683, 0.8995, 0.5302], ["N", 0.5388, 0.8002, 0.8368], ["Si", 0.6829, 0.0451, 0.7707], ["Si", 0.9563, 0.898, 0.6804], ["O", 0.5366, 0.3542, 0.585]]}, "definitions": "The barrier for holes is the channel's valence edge less the insulator's, and that for electrons is the insulator's conduction edge less the channel's. By our own rule, the glass's valence edge passes over one filled level for every 20 anions, which in oxides usually puts it 0.2 to 0.7 eV under the highest, and with nitrogen can put it further. Its conduction edge passes over up to as many empty levels that are spread over fewer than ten atoms.", "run_times": ["r²SCAN and HSE06 on the channel's crystal in our DFT code (8 atoms): 46 s on 16 vCPUs (Intel Xeon).", "melt, quench and vibrations of the glass with PET-MAD, 6 runs (119 atoms): 1,652 to 2,579 s each on 4 vCPUs (AMD EPYC).", "r²SCAN relaxation of the glass in our DFT code, 6 runs (119 atoms): 101 to 241 s each on 16 vCPUs (AMD EPYC, Intel Xeon).", "levels of the glass in our DFT code, once with HSE06 and twice with dielectric-dependent PBE0, 6 runs (119 atoms): 208 to 285 s each on 16 vCPUs (AMD EPYC).", "melt and quench of the insulator on the channel with PET-MAD, 10 runs (248 atoms): 570 to 1,931 s each on 16 vCPUs (AMD EPYC, Intel Xeon).", "r²SCAN relaxation of the stack in our DFT code, 10 runs (248 atoms): 221 to 701 s each on 16 vCPUs (AMD EPYC, Intel Xeon)."]}